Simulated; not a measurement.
{"formula": "CaSn2Te4", "space_group": "Cmcm", "property": "Bader charges", "method": {"name": "r²SCAN+rVV10, with Bader's analysis of the density", "program": "our DFT code", "known_error": "In our tests on over 100 crystals, our DFT code's and VASP's mean charges of an element differed by 0.01 e in the median, and by about 0.3 e at most, in perchlorates, where our DFT code's match a calculation with all the electrons."}, "notes": ["Sites are numbered by element in the order of the structure's list, and are given only where an element's atoms differ by 0.05 e or more.", "A Bader charge is not an oxidation state: in a salt it's usually smaller, and in an alloy it also counts how the atoms share the space.", "Our own script averages the atoms' charges, and gives any maximum of the density on a bond between two like atoms of a non-metal or metalloid to those atoms.", "Electrons between the atoms, as in an electride, count as an atom's unless the density has a maximum there.", "The values leave out spin–orbit coupling."], "caution": "The crystal's structure or ground state is in some doubt; see the notes after the results.", "values": {"mean_charges_e": {"Ca": 1.47, "Sn": 0.74, "Te": -0.74}, "charges_of_unlike_sites_e": {"Te1": -0.82, "Te2": -0.84, "Te3": -0.65}, "mean_basin_volumes_Å3": {"Ca": 15.2, "Sn": 24.5, "Te": 40.1}}, "structure": {"cell": {"a": 4.443, "b": 14.592, "c": 13.869}, "sites": [["Ca", "4c", 0, 0.0938, 0.25], ["Sn", "8f", 0, 0.3627, 0.062], ["Te", "4a", 0, 0, 0], ["Te", "4c", 0, 0.4471, 0.25], ["Te", "8f", 0, 0.2751, 0.6417]], "relaxed_in": "r²SCAN+rVV10", "starting_structure": "a calculated one from the Alexandria database"}, "ground_state": {"method": "r²SCAN+rVV10", "program": "our DFT code", "energy_above_hull_meV_per_atom": 84, "magnetic_order": "none"}, "notes_on_the_results": {"notes": ["The remaining notes are on the crystal's structure and ground state.", "The ground state's bands, in r²SCAN+rVV10, touch or overlap only slightly, and that functional can close a real gap."]}, "run_times": {"this_property": ["Our DFT code, r²SCAN+rVV10 single point with Bader charges (14 atoms, 192 k-points): 22 s on 16 vCPUs (AMD EPYC)."]}}